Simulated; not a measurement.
{"formula": "CsFe(SO4)2", "space_group": "P-3m1", "property": "magnetocrystalline anisotropy and orbital moments", "method": {"name": "r²SCAN with spin–orbit coupling, in the projected form, by second variation", "program": "dft", "known_error": "On insulators with first-row d³ or high-spin d⁵ ions in our tests, it missed the measured anisotropy by up to 0.35 meV per magnetic atom. On eight of those in the DFT code, second variation missed by up to 0.13 meV, which was half of that crystal's measured value, and gave the wrong sign for one with a tiny anisotropy. r²SCAN has no unique form for spins that can tilt. On 60 random magnets with small cells, in the DFT code but with older PAW data and coarser k-meshes, the spin–orbit part in its multicollinear form, which we trust less, differed from the projected form's by a median of 21%, and had the other sign for 6. In the projected form, second variation came within 10% of self-consistent runs for 56 of the 58 of those that had both."}, "notes": ["These values belong to the calculated collinear order, which may well not be the real one, and another order would have others.", "The anisotropy is for 0 K, and includes the dipolar energy. We haven't tested the orbital moments against measurements.", "An element's sites are numbered as they come in the structure.", "The remaining notes are on the crystal's structure and ground state.", "In our tests on oxides, the gap in r²SCAN with a U missed measured ones by 0.5 eV on average, and was about as often too wide as too narrow.", "r²SCAN+U can choose the wrong magnetic order, or give one to a crystal that really has none."], "caution": "The crystal's structure or ground state is in some doubt; see the notes after the results.", "structure": {"cell": {"a": 5.165, "c": 8.5}, "sites": [["Cs", "1a", 0, 0, 0], ["Fe", "1b", 0, 0, 0.5], ["S", "2d", "1/3", "2/3", 0.3003], ["O", "2d", "1/3", "2/3", 0.1296], ["O", "6i", 0.1775, 0.8225, 0.3588]], "relaxed_in": "r²SCAN+U (U = 2.5 eV on Fe)", "starting_structure": "a calculated one from the Materials Cloud three-dimensional crystals database, as copied in the data set Massive Atomic Diversity"}, "values": {"anisotropy_constant_MJ_per_m3": 0.019, "anisotropy_energy_meV_per_magnetic_atom": 0.023, "easy_axis": "a", "hard_axis": "[0.50 1 −0.15]", "direction_is_clear_of_the_known_error": false, "orbital_moments_μB": {"spins along a": {"Fe": 0.014}, "spins along [0.27 0.54 1]": {"Fe": 0.015}}}, "ground_state": {"method": "r²SCAN+U", "program": "dft", "energy_above_hull_meV_per_atom": 28, "magnetic_order": "antiferromagnetic"}, "notes_on_the_results": {"notes": ["In the calculated order, spins are opposed in 2/3 of the Fe–Fe pairs at 5.16 Å. The real crystal's pattern can be another.", "Spin–orbit coupling is added to the collinear state by second variation. In r²SCAN the spin moments within atomic spheres are Fe ±3.99, O2 ±0.07 μB. This calculation leaves out the U, so its moments and gap differ from the ground state's. Without spin–orbit coupling, and on a rough k-mesh, the gap is about 1.8 eV.", "The easiest direction comes out as a. Spins along [0.27 0.54 1] cost 0.0235 meV per magnetic atom more, and along [0.50 1 −0.15], the hardest, 0.0556. The barrier between the first two is K = 0.0192 MJ/m³, to within about 0.0007 from the k-points and their smearing. K is less than semilocal functionals usually miss by in an insulator, so which direction is easier isn't settled. The order has less symmetry than the crystal, and this is for the domain whose spins are reversed by the shortest step along [110] and kept by that along a.", "In meV per magnetic atom, the energy along [0.27 0.54 1] less that along a is made of +0.0151 from spin–orbit coupling in second variation and +0.0084 from the dipolar fields between the atoms (without a sample's shape). Half the change in each element's spin–orbit energy is Cs +0.0023, Fe −0.0006, S +0.0017, O +0.0130. That splits what two elements cause together equally between them, and would add up to the first part if second order were exact.", "Orbital moments are means over a site's atoms, projected on orthogonalised (Löwdin) atomic orbitals, in second variation, and positive where parallel to the atom's spin.", "The dipolar part is summed over the spin density of the run without spin–orbit coupling. It leaves out each atom's field on itself, taking an atom to be all the points that lie nearest to it. With touching spheres as the atoms, it would be +0.0092 meV per magnetic atom, in place of +0.0084.", "In its projected form, r²SCAN sees the spin density only along the direction that is being tested, so a tilt of the spins away from that direction has no exchange field.", "The finest k-mesh has 360 points, with a smearing of 0.05 eV. The directions are compared by their free energies at that smearing. The PAW data and the cutoff, of 594 eV, are the defaults of the DFT code.", "The remaining notes are on the crystal's structure and ground state.", "The crystal lies 28 meV per atom above another structure of this formula, one from the Materials Project in space group P-3.", "A non-collinear magnetic order, of which none was calculated, is likely to be lower."]}, "run_times": {"this_property": ["r²SCAN single point (24 atoms, 45 k-points, spin-polarised): 38 s on 4 vCPUs (Intel Xeon).", "NumPy and SciPy, dipolar sum over the spin density: 32 s on 4 vCPUs (Intel Xeon).", "r²SCAN single point with force-theorem magnetic anisotropy, continued from the converged state (24 atoms, 45 k-points, 360-point k-mesh for the non-self-consistent bands, spin-polarised): 6.0 min on 4 vCPUs (Intel Xeon).", "Together these used 29 vCPU-minutes."]}}